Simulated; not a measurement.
{"formula": "BaRh2Al9", "space_group": "P6/mmm", "property": "plasma frequency and Fermi velocity", "method": {"name": "r²SCAN", "program": "The DFT code and BoltzTraP2 26.3.1", "known_error": "In our tests on 28 metals, its plasma frequencies missed the measured ones by 13% in the median and were mostly too high, most of all in the magnets Fe and FeSn, at 1.7 and 2.6 times the measured."}, "notes": ["BoltzTraP2 interpolated the bands from 228 irreducible k-points. The sums over the Fermi surface are at 300 K, without spin–orbit coupling. The plasma frequency is Drude's, unscreened. All electrons are taken to have one mean free path λ, which isn't calculated. Correlations that make electrons heavier are left out."], "structure": {"cell": {"a": 8.084, "c": 4.057}, "sites": [["Ba", "1a", 0, 0, 0], ["Rh", "2c", "1/3", "2/3", 0], ["Al", "3f", 0.5, 0, 0], ["Al", "6m", 0.2134, 0.4268, 0.5]], "relaxed_in": "r²SCAN", "starting_structure": "a calculated one from the Open Quantum Materials Database"}, "values": {"plasma_frequency_eV": 3.43, "rms_fermi_velocity_1e5_m_per_s": 8.36, "resistivity_times_mean_free_path_1e-16_ohm_m2": 35.6, "lowest_plasma_frequency_eV": 2.93, "highest_plasma_frequency_eV": 4.25, "resistivity_times_mean_free_path_along_best_axis_1e-16_ohm_m2": 25.1, "resistivity_times_mean_free_path_along_worst_axis_1e-16_ohm_m2": 45.0}, "ground_state": {"method": "r²SCAN", "program": "dft", "energy_above_hull_meV_per_atom": 0, "magnetic_order": "none"}, "notes_on_the_results": {"notes": ["The plasma frequency is 2.93 eV in the ab plane and 4.25 along c, with a root mean square of 3.43. On their own k-mesh, these sums have 0.12 states per eV and atom at the Fermi level.", "The resistivity times λ is 45.0 × 10⁻¹⁶ Ω m² in the ab plane and 25.1 along c, with a harmonic mean of 35.6."]}, "run_times": {"this_property": ["r²SCAN single point with band energies (12 atoms, 250 k-points, bands at 49 k-points): 17 s on 4 vCPUs (AMD EPYC).", "r²SCAN single point with band energies, 4 runs (12 atoms, 250 k-points): from 7 s (bands at 90 k-points) to 10 s (bands at 320 k-points) on 16 vCPUs (AMD EPYC), summing to 37 s.", "BoltzTraP2, band interpolation and Boltzmann transport, 3 runs (12 atoms, 5 bands): from 6 s (228 irreducible k-points) to 7 s (90 irreducible k-points) on 4 vCPUs (AMD EPYC), summing to 20 s.", "Together these used 12 vCPU-minutes."]}}